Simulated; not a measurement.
{"formula": "Bi2GeTe4", "space_group": "R-3m", "property": "phonon spectrum", "method": {"name": "harmonic phonons by finite displacements in r²SCAN+rVV10", "program": "The DFT code for the forces and phonopy 4.13 for the interpolation, with our own scripts for the force constants and sums", "known_error": "In our tests of r²SCAN on insulators without moments, the highest optical frequency at Γ, without any longitudinal shift, was typically 1.3% from the measured one (91 crystals) and the entropy at 298 K 1.2% (62), with nine in ten within about 6 and 4%, but one soft polar mode was 30% too low."}, "notes": ["The force constants are from frozen waves at 4 distinct wavevectors, on a superlattice that is at least 8 Å across.", "The LO–TO splitting is from Born charges and ε∞ found by perturbation theory with r²SCAN.", "The optical frequencies at Γ are without the shift of the longitudinal modes.", "The sums over the modes are given whether or not the crystal survives to each temperature, and leave out anharmonicity and thermal expansion.", "An instability between the calculated wavevectors could be missed, as could a weak one to a uniform strain.", "The Debye temperature is that of a Debye spectrum with the same mean frequency, and can lie far from the usual one, which rests on the sound waves.", "The dispersion's lines are in the reciprocal axes of the conventional cell, and run from Γ up to the wave that doubles the primitive cell. A point with * is interpolated, which is least sure for the lowest branches, and can make a real mode imaginary. At ζ = 0 the longitudinal modes have their shift for that direction. On a superlattice under 10 Å across, a low mode with * can be off by half or more, as one was in our test of HfVGe.", "Wavevectors q are in the reciprocal axes of the conventional cell.", "The vibrations are calculated without spin–orbit coupling, which can shift them with such heavy atoms.", "The remaining notes are on the crystal's structure and ground state.", "Without spin–orbit coupling, the gap in r²SCAN+rVV10 of a compound of Pb, Bi or Po can be far wider than the real one, as it is in PbTe and Bi₂Te₃.", "With spin–orbit coupling a gap in r²SCAN+rVV10 is usually too narrow, so it needn't be nearer the real one than the gap without."], "caution": "Some of these results are doubtful; see the notes after them.", "structure": {"cell": {"a": 4.335, "c": 41.924}, "sites": [["Bi", "6c", 0, 0, 0.4225], ["Ge", "3a", 0, 0, 0], ["Te", "6c", 0, 0, 0.1308], ["Te", "6c", 0, 0, 0.294]], "relaxed_in": "r²SCAN+rVV10", "starting_structure": "a calculated one from the Materials Project"}, "values": {"has_imaginary_modes": false, "highest_frequency_cm-1": 155, "optical_frequencies_at_gamma_cm-1": [30, 30, 30, 30, 47, 60, 60, 83, 98, 98, 107, 107, 111, 111, 118, 129, 149, 153], "highest_longitudinal_frequency_at_gamma_cm-1": 155, "frequencies_at_zone_boundary_cm-1": {"q = (0, 0, 3/2)": [11, 11, 20, 27, 27, 40, 49, 49, 61, 61, 89, 95, 95, 105, 105, 113, 113, 118, 146, 150, 155], "q = (1/2, 0, 1/2)": [29, 32, 45, 45, 53, 61, 61, 69, 72, 78, 89, 91, 97, 102, 104, 105, 105, 112, 113, 129, 142], "q = (0, 1/2, 1)": [30, 33, 42, 43, 54, 63, 64, 67, 72, 78, 86, 89, 98, 103, 105, 106, 107, 112, 113, 128, 142]}, "dispersion_cm-1": {"(ζ, 0, 0)": {"ζ = 0": [0, 0, 0, 30, 30, 30, 47, 60, 60, 83, 98, 98, 107, 107, 111, 111, 118, 129, 132, 149, 153], "ζ = 3/8*": [36, 36, 43, 44, 56, 64, 65, 73, 75, 82, 89, 92, 96, 98, 103, 104, 107, 112, 117, 130, 144], "ζ = 3/4*": [34, 38, 40, 43, 56, 58, 63, 72, 73, 84, 91, 94, 98, 101, 102, 109, 114, 122, 129, 132, 146], "ζ = 9/8*": [25, 27, 32, 33, 40, 43, 56, 61, 63, 83, 95, 100, 102, 106, 109, 110, 111, 125, 141, 144, 147], "ζ = 3/2": [30, 33, 42, 43, 54, 63, 64, 67, 72, 78, 86, 89, 98, 103, 105, 106, 107, 112, 113, 128, 142]}, "(ζ, ζ, 0)": {"ζ = 0": [0, 0, 0, 30, 30, 30, 47, 60, 60, 83, 98, 98, 107, 107, 111, 111, 118, 129, 132, 149, 153], "ζ = 1/6*": [37, 42, 44, 45, 55, 59, 61, 76, 77, 83, 89, 92, 99, 99, 100, 108, 114, 119, 128, 130, 138], "ζ = 1/4*": [40, 41, 48, 51, 60, 61, 62, 82, 84, 86, 87, 88, 95, 97, 101, 104, 106, 109, 118, 124, 125], "ζ = 1/3*": [40, 41, 50, 50, 63, 66, 66, 85, 85, 89, 90, 94, 95, 95, 96, 101, 103, 107, 109, 119, 119], "ζ = 1/2": [30, 33, 42, 43, 54, 63, 64, 67, 72, 78, 86, 89, 98, 103, 105, 106, 107, 112, 113, 128, 142]}, "(0, 0, ζ)": {"ζ = 0": [0, 0, 0, 30, 30, 30, 30, 47, 60, 60, 88, 98, 98, 107, 107, 111, 111, 118, 146, 149, 155], "ζ = 3/8*": [5, 5, 7, 29, 29, 33, 33, 46, 60, 60, 88, 98, 98, 107, 107, 111, 111, 118, 146, 149, 155], "ζ = 3/4*": [8, 8, 13, 28, 28, 40, 40, 44, 61, 61, 88, 97, 97, 106, 106, 112, 112, 118, 146, 149, 155], "ζ = 9/8*": [10, 10, 18, 28, 28, 41, 47, 47, 61, 61, 89, 96, 96, 106, 106, 113, 113, 118, 146, 149, 155], "ζ = 3/2": [11, 11, 20, 27, 27, 40, 49, 49, 61, 61, 89, 95, 95, 105, 105, 113, 113, 118, 146, 150, 155]}}, "density_of_states": {"bin_width_cm-1": 10, "percent_of_modes": [0, 0, 1, 8, 11, 6, 10, 6, 10, 13, 15, 8, 6, 3, 3, 0]}, "mean_frequency_cm-1": 84, "mean_frequency_by_element_cm-1": {"Bi": 69, "Ge": 86, "Te": 91}, "debye_temperature_of_the_mean_frequency_K": 162, "widest_gap_cm-1": 0, "zero_point_energy_meV_per_atom": 15.7, "vibrational_free_energy_meV_per_atom": {"50 K": 14, "100 K": 5, "200 K": -29, "298 K": -75, "600 K": -260, "1000 K": -566}, "vibrational_entropy_J_per_K_mol_atoms": {"50 K": 10.5, "100 K": 23.8, "200 K": 39.9, "298 K": 49.6, "600 K": 66.9, "1000 K": 79.6}, "isochoric_heat_capacity_J_per_K_mol_atoms": {"50 K": 15.6, "100 K": 21.8, "200 K": 24.1, "298 K": 24.6, "600 K": 24.8, "1000 K": 24.9}, "isochoric_specific_heat_at_298_K_J_per_g_K": 0.172, "mean_on_site_force_constant_N_per_m": {"Bi": 73, "Ge": 36, "Te": 68}, "rms_displacement_along_one_axis_at_298_K_Å": {"Bi": 0.12, "Ge": 0.144, "Te": 0.104}, "rms_displacement_along_one_axis_at_0_K_Å": {"Bi": 0.039, "Ge": 0.056, "Te": 0.04}, "rms_displacement_by_axis_at_298_K_Å": {"Bi": {"c": 0.133, "perpendicular to c": 0.112}, "Ge": {"c": 0.147, "perpendicular to c": 0.143}, "Te": {"c": 0.111, "perpendicular to c": 0.101}}}, "measured": ["Measured: highest zone-centre phonon 159.8 cm⁻¹ (single crystal, 4 K, Raman scattering).", "Measured: standard entropy 354 J/(mol K) (polycrystal, 298 K, EMF of concentration cells).", "Measured: standard entropy 354.2 J/(mol K) (298 K, EMF)."], "ground_state": {"method": "r²SCAN+rVV10", "program": "dft", "energy_above_hull_meV_per_atom": 22, "magnetic_order": "none"}, "notes_on_the_results": {"notes": ["The zone's boundary is listed only where a wave doubles the cell. The softest mode there has 53% of its kinetic energy on Bi, 33% on Te and 14% on Ge, and moves the atoms mostly perpendicular to c. Ge moves furthest.", "The spectrum has no gap wider than 6 cm⁻¹.", "The displacements are rough, since they rest on long waves that slide layers, chains or molecules past one another."]}, "run_times": {"this_property": ["r²SCAN+rVV10 single point (7 atoms, 392 k-points): 44 s on 4 vCPUs (AMD EPYC).", "r²SCAN+rVV10 single point, 28 runs: from 63 s (7 atoms, 392 k-points) to 4.9 min (14 atoms, 196 k-points) on 16 vCPUs, summing to 58 min.", "r²SCAN DFPT permittivity and Born charges with their ground state (7 atoms, 98 k-points, 864-point k-mesh for the field's response in a reduced basis): 6.4 min on 16 vCPUs (AMD EPYC).", "phonopy, phonon spectrum and thermal properties from given force constants (7 atoms): 2 s on 4 vCPUs (Intel Xeon).", "phonopy, phonon density of states from given force constants (7 atoms): 2 s on 4 vCPUs (Intel Xeon).", "phonopy, phonon dispersion from given force constants (7 atoms): 2 s on 4 vCPUs (Intel Xeon).", "Together these used 17 vCPU-hours."]}}